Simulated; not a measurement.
{"formula": "Ti3Sn2O10", "space_group": "Cmm2", "property": "spontaneous polarisation and its reversal", "method": {"name": "r²SCAN, by the Berry phase along a path from a relaxed non-polar structure, at 0 K", "program": "The DFT code, with our own scripts for that structure, the path, the branch and the barrier", "known_error": "No measurement tests this route's polarisation, but those of 22 ferroelectric phases were typically 28% from the measured ones in our tests."}, "notes": ["The polarisation by this route is the change from the reference, a non-polar structure halfway to the reversed crystal, on the one branch that the Berry phase follows over 7 points of a path from there to the crystal, which are interpolated and not relaxed. It is the charge that this route carries, and one that moves other atoms, or turns whole molecules, can give another size or the opposite sign.", "The reference was relaxed with its symmetry held, and is given with its own axes, origin and order of sites.", "The shifts of the crystal's sites run from the reference to the crystal, and are measured from the mean of the O atoms.", "Of three far references that were found, DFT was given only the two that a learned potential, PET-OMat, chose after relaxing each itself. No value here is the potential's.", "Where a cation has a lone pair, as Pb, Bi and Sn can, r²SCAN can greatly overstate the polar distortion, as it did in PbTiO₃ and Sn₂P₂S₆.", "The values leave out spin–orbit coupling.", "The remaining notes are on the crystal's structure and ground state.", "The gap in r²SCAN is typically 20 to 30% too narrow, by our tests."], "caution": "Some of these results are doubtful; see the notes after them.", "values": {"spontaneous_polarisation_μC_per_cm2": null, "switching_barrier_upper_bound_meV_per_atom": 343, "polar_well_depth_upper_bound_meV_per_atom": null, "ideal_switching_field_upper_bound_MV_per_cm": null, "polarisation_by_this_route_μC_per_cm2": 2.6, "its_components_along_the_axes_μC_per_cm2": {"c": 2.5}, "quanta_between_branches_μC_per_cm2": {"c": 73.7}, "shifts_along_the_polarisation_Å": {"Ti1": -1.07, "Ti2": -0.8, "Ti3": -0.73, "Ti4": -0.35, "Ti5": 0.91, "Ti6": 0.58, "Sn1": -0.78, "Sn2": 1.22, "Sn3": 0.28, "Sn4": 0.81, "O1": -0.18, "O2": 0.17, "O3": 0.14, "O4": -0.09, "O5": 0.1, "O6": 0.15, "O7": -0.27, "O8": -0.07, "O9": -0.07, "O10": 0.11}, "reference_band_gap_eV": 1.52, "reference_energy_above_the_crystal_meV_per_atom": 317, "reference_structure": {"space_group": "P-42m", "cell": {"a": 4.649, "c": 17.364}, "sites": [["Ti", "2g", 0, 0, 0.2281], ["Ti", "2g", 0, 0, 0.4028], ["Ti", "2h", 0.5, 0.5, 0.1901], ["Sn", "1a", 0, 0, 0], ["Sn", "1d", 0.5, 0.5, 0], ["Sn", "2h", 0.5, 0.5, 0.3678], ["O", "4n", 0.2045, 0.2045, 0.3337], ["O", "4n", 0.2176, 0.2176, 0.1634], ["O", "4n", 0.2531, 0.2531, 0.9392], ["O", "4n", 0.2619, 0.2619, 0.5609], ["O", "4n", 0.2927, 0.2927, 0.7441]]}}, "structure": {"cell": {"a": 6.591, "b": 6.597, "c": 15.296}, "sites": [["Ti", "2a", 0, 0, 0], ["Ti", "2a", 0, 0, 0.192], ["Ti", "2a", 0, 0, 0.3916], ["Ti", "2a", 0, 0, 0.591], ["Ti", "2b", 0, 0.5, 0.0917], ["Ti", "2b", 0, 0.5, 0.6894], ["Sn", "2a", 0, 0, 0.791], ["Sn", "2b", 0, 0.5, 0.2893], ["Sn", "2b", 0, 0.5, 0.4926], ["Sn", "2b", 0, 0.5, 0.8946], ["O", "4d", 0.297, 0, 0.3909], ["O", "4d", 0.2999, 0, 0.1869], ["O", "4d", 0.2999, 0, 0.5951], ["O", "4d", 0.3011, 0, 0.9993], ["O", "4d", 0.3088, 0, 0.7879], ["O", "4e", 0, 0.1876, 0.2906], ["O", "4e", 0, 0.1877, 0.4907], ["O", "4e", 0, 0.1913, 0.8978], ["O", "4e", 0, 0.1941, 0.0935], ["O", "4e", 0, 0.1994, 0.6858]], "relaxed_in": "r²SCAN", "starting_structure": "a calculated one from the Materials Project"}, "ground_state": {"method": "r²SCAN", "program": "dft", "energy_above_hull_meV_per_atom": 36, "magnetic_order": "none"}, "notes_on_the_results": {"notes": ["The polarisation is given as this route's and not as the crystal's, since a path with a barrier of over 300 meV per atom doesn't show that a field could reverse the crystal.", "The path has a hump, 64% of the way from the crystal to the reference. It may be far smaller or absent on a better path, and another route could be easier. Without the hump, the barrier would be the reference's own height.", "No switching field is given, since that needs a clear barrier, and a polarisation that is sizeable and grows steadily all along the path.", "The path has a gap at every point that was calculated.", "The reference lies so high that it says little of how firmly the crystal is polar, and no depth is given for the polar well.", "The search went on to far references, which take a large shear, or a shift of over 1.2 Å for some atom or 0.56 Å as a root mean square. Their paths' values are printed only for comparison, since a real crystal may well not switch by so long a route.", "A far one, in space group P-1, lies 201 meV per atom above the crystal. Its unrelaxed path's barrier is 993 meV per atom, and it carries 2.6 μC/cm².", "A far one, in space group P-1, lies 135 meV per atom above the crystal. Its unrelaxed path's barrier is 1037 meV per atom, and it carries 2.6 μC/cm²."]}, "run_times": {"this_property": ["r²SCAN relaxation, 6 runs (30 atoms, 32 k-points): from 10 s (2 steps) to 43 s (18 steps) on 16 vCPUs (AMD EPYC), summing to 2.3 min.", "r²SCAN single point (30 atoms, 128 k-points): 50 s on 4 vCPUs (AMD EPYC).", "r²SCAN single point, 2 runs (30 atoms, 120 k-points): 17 to 21 s each on 16 vCPUs (AMD EPYC).", "r²SCAN single point with band energies, 7 runs (30 atoms, 32 k-points): from 8 s (bands at 15 k-points) to 26 s (bands at 64 k-points) on 16 vCPUs (AMD EPYC), summing to 1.9 min.", "r²SCAN single point with band energies (30 atoms, 32 k-points, bands at 5 k-points): 31 s on 4 vCPUs (AMD EPYC).", "r²SCAN single point with Berry-phase polarisation, 2 runs (30 atoms): 2.7 min (72 k-points) and 2.8 min (98 k-points) on 4 vCPUs (AMD EPYC).", "r²SCAN single point with Berry-phase polarisation, 36 runs (30 atoms): from 73 s to 2.6 min (both of those: 72 k-points) on 16 vCPUs (AMD EPYC), summing to 61 min.", "The learned potential PET-OMat, screening of polarisation-switching paths (30 atoms, 3 paths): 22 s on 4 vCPUs (Intel Xeon).", "Together these used 18 vCPU-hours."]}}